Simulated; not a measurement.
{"formula": "LaCoSb2", "space_group": "I4/mmm", "property": "relaxed structure and formation energy", "method": {"name": "r²SCAN", "program": "dft", "known_error": "On magnetic metals in our tests, it missed measured formation enthalpies by 0.08 eV per atom and volumes by 2% on average. Its competing phases and elements may have used any of our builds. Put on one zero, their energies agreed within 0.13 meV per atom in nine of ten, but about one magnetic run in fifty ended in another state."}, "notes": ["A learned potential took the relaxation's first steps, and DFT finished it. No distortion of lower symmetry was looked for, except any that an order of spins or orbitals brings, so the crystal may be unstable against one.", "The values with spin–orbit coupling rest on a further run, with no atom moved and the spins started along c. All the others leave it out.", "The hull is built from a list of measured and predicted phases of these elements, in the same method. Most of those were relaxed by a learned potential and then loosely by DFT, which in a few left the potential's cell as it was.", "In our tests the cohesive energies of 22 transition metals missed by 0.4 eV per atom on average, and a compound carries its elements' errors in proportion.", "The states at the Fermi level are averaged over about 0.1 eV.", "A label such as Sb1 counts that element's sites, in the structure's order.", "The formation energy is relative to double hcp La, ferromagnetic fcc Co (lower in r²SCAN than its usual form) and rhombohedral Sb.", "r²SCAN puts the magnetic metals Cr, Fe and Co too low in energy beside many of their compounds, so one that has been made can seem unstable, most of all where that element is among its competing phases. In our tests, the formation energies of CoSb, Co₂P, Zr₂Co, HfCo₂, FeGe, FeSi and Cr₃Si lay about 0.1 to 0.2 eV per atom above measured ones, but those of Pt's alloys with Cr or Fe (CrPt₃, FePt, FePt₃ and Fe₃Pt) lay about as far below.", "r²SCAN can give a metal moments that are too large, or that the real one lacks, and can choose the wrong order."], "caution": "Some of these results are doubtful; see the notes after them.", "values": {"formation_energy_eV_per_atom": -0.72, "energy_above_hull_meV_per_atom": 95, "cohesive_energy_eV_per_atom": 4.16, "band_gap_eV": 0.0, "states_at_fermi_level_per_eV_per_atom": 0.37, "unenhanced_sommerfeld_coefficient_mJ_per_K2_per_mol_of_atoms": 0.86, "density_g_per_cm3": 7.4, "volume_Å3_per_atom": 24.77, "magnetic_order": "antiferromagnetic", "kind_of_order_is_decided_in_this_method": true, "net_moment_μB_per_formula_unit": 0.0, "formation_energy_with_spin_orbit_eV_per_atom": -0.72, "band_gap_with_spin_orbit_eV": 0.0, "states_at_fermi_level_with_spin_orbit_per_eV_per_atom": 0.37, "dimensions_of_bonding": 3, "is_polar": false, "nearest_neighbours_Å": {"Co–Sb": 2.56, "Sb–Sb": 3.14, "La–Co": 3.29}, "neighbours": {"La": "4 Co at 3.29 Å and 8 Sb (4 at 3.34 and 4 at 3.42 Å) [1 more Sb at 3.71 Å]", "Co": "4 Sb at 2.56 Å, 4 Co at 3.14 Å and 4 La at 3.29 Å", "Sb1": "4 Sb at 3.14 Å and 4 La at 3.42 Å", "Sb2": "4 Co at 2.56 Å and 4 La at 3.34 Å [1 more La at 3.71 Å]"}, "lowest_mixture_of_other_formulas": [{"formula": "LaSb", "space_group": "Fm-3m", "share_of_atoms": 0.5, "formation_energy_eV_per_atom": -1.534, "structure_is_from": "the Materials Project"}, {"formula": "CoSb3", "space_group": "Im-3", "share_of_atoms": 0.333, "formation_energy_eV_per_atom": -0.142, "structure_is_from": "the Materials Project"}, {"formula": "Co", "share_of_atoms": 0.167}], "energy_above_that_mixture_meV_per_atom": 95}, "structure": {"cell": {"a": 4.437, "c": 20.13}, "sites": [["La", "4e", 0, 0, 0.1294], ["Co", "4d", 0, 0.5, 0.25], ["Sb", "4c", 0, 0.5, 0], ["Sb", "4e", 0, 0, 0.3135]], "relaxed_in": "r²SCAN", "before_relaxation": {"source": "a calculated one from the Alexandria database", "space_group": "I4/mmm", "cell": {"a": 4.428, "c": 20.01}, "sites": [["La", "4e", 0, 0, 0.1284], ["Co", "4d", 0, 0.5, 0.25], ["Sb", "4c", 0, 0.5, 0], ["Sb", "4e", 0, 0, 0.3142]]}}, "notes_on_the_results": {"notes": ["Another structure of this formula, one from the Materials Project in space group P4/nmm, lies 5 meV per atom below the crystal. That structure has a formation energy of −0.725 eV per atom and 24.8 Å³ per atom, and is listed with 8 atoms in its primitive cell. On its own mesh of k-points, that structure's gap is zero in r²SCAN (a full calculation may find another magnetic order, and a gap that differs by about 1 eV). The Materials Project or the COD lists a sample in that space group.", "In its magnetic order, a distortion strains the crystal by up to 0.3% and shifts atoms by up to 0.04 Å, which is averaged out in the structure that is given."]}, "run_times": {"relaxation_and_ground_state": ["The learned potential PET-OMat, first guess at the structure, which DFT may not use (8 atoms): 9 s on 4 vCPUs (Intel Xeon).", "r²SCAN single point, 8 runs (8 atoms): from 7 s (243 k-points, light settings) to 27 s (512 k-points, spin-polarised) on 4 vCPUs (AMD EPYC), summing to 2.0 min.", "r²SCAN single point, 9 runs (spin-polarised): from 6 s (16 atoms, 128 k-points, light settings) to 57 s (32 atoms, 128 k-points, light settings) on 16 vCPUs, summing to 3.9 min.", "r²SCAN relaxation, 3 runs (spin-polarised): from 13 s (8 atoms, 243 k-points, 5 steps) to 98 s (32 atoms, 128 k-points, 6 steps) on 16 vCPUs, summing to 2.9 min.", "r²SCAN single point with band energies (32 atoms, 128 k-points, bands at 81 k-points, spin-polarised): 2.9 min on 16 vCPUs (AMD EPYC).", "r²SCAN single point with density of states (32 atoms, 45 k-points, 360-point k-mesh for the density of states, spin-polarised): 1.8 min on 16 vCPUs (AMD EPYC).", "r²SCAN+SOC single point with density of states (32 atoms, 45 k-points, 360-point k-mesh for the density of states): 9.6 min on 16 vCPUs (Intel Xeon).", "Together these used 5.8 vCPU-hours."]}}